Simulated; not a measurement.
{"formula": "GaAlP2", "space_group": "I-42d", "property": "Seebeck coefficient against doping and temperature", "of": {"carriers": "electrons"}, "method": {"name": "Boltzmann equation at a constant relaxation time, on HSE06's bands with spin–orbit coupling, as our own script fitted them to its levels and r²SCAN's", "program": "The DFT code and BoltzTraP2 26.3.1"}, "notes": ["BoltzTraP2 interpolated the bands from 323 k-points that symmetry leaves distinct, and misses further points near the edges by about 2 meV.", "Each mass is that of one parabolic band with as many electrons and the same conductivity or Seebeck coefficient.", "The values without an axis are for grains of all orientations side by side.", "While one sign of carrier conducts, the coefficient depends on how the relaxation time changes with energy, and not on its length. The second set of values has scattering in proportion to the density of states, which in doped crystals missed measurements by more, nearly always falling short, and sometimes had the wrong sign.", "Doping only moves the Fermi level in the static crystal's bands, which is crude at 10²¹ per cm³. Phonon drag and polarons are left out, and whether the crystal can be so doped or so heated isn't calculated.", "The remaining notes are on the crystal's structure and ground state.", "The gap in r²SCAN is typically 20 to 30% too narrow, by our tests."], "caution": "Some of these results are doubtful; see the notes after them.", "structure": {"cell": {"a": 5.465, "c": 10.935}, "sites": [["Ga", "4a", 0, 0, 0], ["Al", "4b", 0, 0, 0.5], ["P", "8d", 0.2496, 0.25, 0.125]], "relaxed_in": "r²SCAN", "starting_structure": "a calculated one from the Alexandria database"}, "values": {"net_doping_per_cm3": [1e+18, 1e+19, 1e+20, 1e+21], "seebeck_coefficient_microvolt_per_K": {"300 K": [-483, -288, -116, -33], "600 K": [-576, -379, -192, -67], "900 K": [-635, -438, -247, -100]}, "seebeck_coefficient_with_scattering_by_density_of_states_microvolt_per_K": {"300 K": [-418, -231, -78, -12], "600 K": [-518, -322, -140, -29], "900 K": [-572, -375, -186, -49]}, "seebeck_coefficient_by_axis_microvolt_per_K": {"a": {"300 K": [-479, -285, -115, -35], "600 K": [-575, -378, -192, -71], "900 K": [-636, -438, -248, -106]}, "c": {"300 K": [-492, -295, -116, -31], "600 K": [-578, -381, -193, -60], "900 K": [-634, -436, -244, -88]}}, "conductivity_over_relaxation_time_1e18_per_ohm_m_s": {"300 K": [0.079, 0.78, 7.5, 61], "600 K": [0.073, 0.73, 7.1, 60], "900 K": [0.069, 0.68, 6.7, 59]}, "conductivity_over_relaxation_time_by_axis_1e18_per_ohm_m_s": {"a": {"300 K": [0.081, 0.8, 7.5, 60], "600 K": [0.074, 0.74, 7.1, 60], "900 K": [0.069, 0.69, 6.8, 60]}, "c": {"300 K": [0.074, 0.75, 7.4, 62], "600 K": [0.071, 0.71, 7.0, 59], "900 K": [0.067, 0.67, 6.6, 56]}}, "fermi_level_above_the_conduction_band_bottom_eV": {"300 K": [-0.07, -0.01, 0.08, 0.34], "600 K": [-0.21, -0.09, 0.05, 0.33], "900 K": [-0.37, -0.19, 0.0, 0.31]}, "conductivity_mass_in_electron_masses": {"300 K": [0.36, 0.36, 0.38, 0.46], "600 K": [0.39, 0.39, 0.4, 0.47], "900 K": [0.41, 0.41, 0.42, 0.48]}, "seebeck_mass_in_electron_masses": {"300 K": [0.92, 0.92, 0.92, 1.1], "600 K": [0.95, 0.95, 0.97, 1.2], "900 K": [1.0, 1.0, 1.0, 1.2]}, "highest_power_factor_over_relaxation_time_1e10_W_per_m_K2_s": {"300 K": 10, "600 K": 29, "900 K": 59}, "doping_at_that_power_factor_per_cm3": {"300 K": 7e+19, "600 K": 3e+20, "900 K": 1e+21}, "seebeck_coefficient_at_that_power_factor_microvolt_per_K": {"300 K": -140, "600 K": -117, "900 K": -100}, "gap_of_these_bands_eV": 2.26}, "ground_state": {"method": "r²SCAN", "program": "dft", "energy_above_hull_meV_per_atom": 4, "magnetic_order": "none"}, "notes_on_the_results": {"notes": ["The bands are r²SCAN's, corrected by a fit to HSE06's own levels at 56 k-points. Near the edges the fit misses a point that is left out of it by about 3 meV, on average.", "The bands have a gap of 2.26 eV, against a gap of 1.89 eV in r²SCAN with spin–orbit coupling.", "Within 0.3 eV of their bottom, the conduction bands have minima at Γ (one valley) and at the zone-boundary point k = (0, 0, 1) (one valley, shared by 2 bands, 0.01 eV higher). Here k is in the reciprocal axes of the conventional cell. Valleys with a barrier of under 15 meV between them count as one.", "The highest power factor is sought among the dopings of 10¹⁷ to 10²¹ per cm³ that give the coefficient the carriers' own sign, and leave the Fermi level within 0.5 eV of the gap. At 900 K it is still rising at one of those limits."], "on_the_method": {"known_error": "In our only tests with gaps over 1 eV in r²SCAN, on three oxides and TiCoSb, whose gaps reach 2.2 eV, it fell short of all 14 measured coefficients, typically by a third."}}, "run_times": {"this_property": ["r²SCAN+SOC single point with band energies, 4 runs (8 atoms, 75 k-points): from 7 s (bands at 30 k-points) to 32 s (bands at 199 k-points) on 16 vCPUs, summing to 77 s.", "r²SCAN+SOC single point with band energies, 2 runs (8 atoms, 75 k-points): 11 s (bands at 1 k-point) and 13 s (bands at 8 k-points) on 4 vCPUs (AMD EPYC).", "Gaussian-process model of a hybrid's correction to the bands, 3 runs: 1 to 2 s each on 4 vCPUs (Intel Xeon), summing to 5 s.", "HSE06+SOC single point with band energies, 2 runs (8 atoms, 32 k-points, light settings): 95 s (bands at 20 k-points) and 2.7 min (bands at 28 k-points) on 16 vCPUs.", "BoltzTraP2, band interpolation and Boltzmann transport (8 atoms, 18 bands, 323 irreducible k-points): 13 s on 4 vCPUs (Intel Xeon).", "BoltzTraP2, band interpolation and search for valleys (8 atoms, 18 bands, 323 irreducible k-points): 11 s on 4 vCPUs (Intel Xeon).", "Together these used 93 vCPU-minutes."]}}